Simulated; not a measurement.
{"guest": "F", "face": "Pd(111)", "about": "F on the face and between the atoms under it. That bears on whether it gathers at the face of a growing film of Pd, or is buried in it.", "coverage": "3 F atoms in the cell, or 5.0 on each nm². One goes under the face while the others stay on their sites.", "method": "Plane-wave PAW DFT in VASP 6.6.1, with its usual datasets at 450 eV. rev-vdW-DF2 made the structures, from the proposals of the learned potential PET-MAD. RPBE, BEEF-vdW and r²SCAN+rVV10 are single points on those, with all lengths scaled to each one's own lattice. The face is an ideal one, in a small cell with no other defect, and energies are electronic unless they say otherwise. The slab is Pd54, 11.3 Å thick with its lowest 18 atoms held, in a cell of 0.60 nm² by 24.8 Å. Its k-mesh is 3×3 for structures and 4×4 shifted for energies, which are extrapolated from a Gaussian smearing of 0.2 eV, and have a dipole correction. The slab's runs have no spin, and each state was tested for a magnet from one start in rev-vdW-DF2. Against rev-vdW-DF2's, lengths are +1.8% in RPBE, +1.8% in BEEF-vdW, -0.3% in r²SCAN+rVV10. A depth is measured from the surface that a ball of radius 4 Å traces as it rolls over the film's nuclei. An atom is on the face where that is negative, shallow down to 2.15 Å, and deep from there to 4.3 Å.", "search": "PET-MAD relaxed 64 layers on the lone atom's sites, and DFT 2 of them. The layer is the lowest whose atoms all stay apart and on the face. The atom that goes under is PET-MAD's most weakly bound, among those whose removal moves no other by over 0.9 Å, if there are any. PET-MAD relaxed 257 starts of that atom, on the face and under it, and found 20 minima that leave the other atoms on their sites. DFT relaxed the lowest few of each zone, and also started in up to three shallow holes where PET-MAD has no minimum. A zone's state is the lowest that ended there. Any structure in which whole planes of the film had slid was set aside, even if lower, since these values are for the unfaulted film. PET-MAD then tried 96 bands between near minima, and 48 pushes of the atom. A top is the highest saddle that DFT converged on the lowest route that was found between two states, and was followed down on both sides. A route may begin at any site on the face whose depth is less than −0.8 Å, since moves along the face are taken to be easier. A lower state or route may exist, and a hop this near the face needn't have the bulk's barrier. Last, as a test, each buried state with a film atom over 0.6 Å off its clean site was shaken at random, by about 0.08 Å an atom, and relaxed again. One such shake can miss an unstable state.", "known_errors": ["Our check against measurements, mostly quoted ones, had only lone atoms in pure metals, with no halogen and only two on a lattice site. It added the interstitials' zero-point energies. For the deepest H's energy against the enthalpy of solution in the bulk, in 14 cases (H), rev-vdW-DF2 was off by a mean 0.11 eV (24% of their mean size), and by 21% in the changes between them, which met our mark. The first figure is 42% in RPBE, 52% in BEEF-vdW and 23% in r²SCAN+rVV10. For the face's state against the deepest, beside the enthalpy of segregation, in 15 cases (C, S, Si and H), rev-vdW-DF2 was off by a mean 0.29 eV (23% of their mean size), and by 56% in the changes between them, which missed our mark. The first figure is 25% in RPBE, 25% in BEEF-vdW and 30% in r²SCAN+rVV10. Those on a lattice site were off by 0.70 eV (50%) and 0.75 eV (79%), against measurements that we had marked beforehand as weak.", "For the barriers against measured ones, most of which are of diffusion in the bulk and were set beside the inner hop's, in 15 cases (C, H, N and O), rev-vdW-DF2 was off by a mean 0.24 eV (18% of their mean size), and by 34% in the changes between them, which missed our mark. The first figure is 17% in RPBE, 19% in BEEF-vdW and 19% in r²SCAN+rVV10.", "In random samples, the differences between a case's states and tops moved by a mean 0.01 eV (1% of their mean size) and at most 0.10 eV, in 174 cases, with two more k-points each way in rev-vdW-DF2. Lone atoms' formation energies then moved by a mean 0.01 eV (1% of their mean size) and at most 0.14 eV, in 171 cases. The Bader charges' grid wasn't tested.", "Our DFT code, a second code with its own datasets, differed on the energies between states and tops by a mean 0.02 eV (1% of their mean size) and at most 0.14 eV, in 122 cases, and in r²SCAN+rVV10 by a mean 0.02 eV (1% of their mean size) and at most 0.15 eV, in 122 cases. It didn't repeat the formation energies.", "On lattice sites, a larger slab moved those differences in rev-vdW-DF2 by a mean 0.11 eV (13% of their mean size) and at most 0.53 eV, in 18 cases, and the formation energies by a mean 0.09 eV (5% of their mean size) and at most 0.59 eV, in 20 cases.", "Between the atoms, a larger slab moved those differences in rev-vdW-DF2 by a mean 0.08 eV (4% of their mean size) and at most 0.37 eV, in 9 cases, and the formation energies by a mean 0.05 eV (4% of their mean size) and at most 0.20 eV, in 9 cases.", "With three times the starts, on the same potential, 1 of 119 states and 1 of 15 tops were new or over 0.05 eV lower."], "states": {"on the face": {"mean_formation_energy_eV": {"from": "HF less ½ H2, in the gas", "rev-vdW-DF2": 0.5, "RPBE": 0.77, "BEEF-vdW": 0.54, "r²SCAN+rVV10": 0.34, "range": "0.43 eV, 80% of their mean size", "signs": "agree"}, "in_rev-vdW-DF2": {"depth_Å": -1.87, "height_over_the_clean_face's_outermost_atoms_Å": 1.53, "nearest_neighbours_Å": {"Pd": [2.25, 2.26, 2.26]}, "nearest_other_guest_Å": 4.79, "bader_charge_e": -0.58, "largest_move_of_a_film_atom_Å": 0.05, "strain_energy_of_the_film_without_its_guests_on_the_structures_mesh_eV": 0.07, "wavenumbers_cm-1": "57 107 305", "it_and_its_neighbours_Å": "F 0.00 0.00 1.53; Pd 1.41 0.81 -0.02; Pd 0.00 -1.63 -0.02; Pd -1.42 0.81 -0.02; F -4.15 -2.39 1.53; F 0.00 -4.79 1.53"}}, "shallow": "No minimum was found that leaves the other atoms on their sites. DFT's starts there ended 2 on the face and 1 with one of the film's atoms moved by over 1.5 Å.", "deep": {"energy_over_that_on_the_face_eV": {"rev-vdW-DF2": 2.57, "RPBE": 2.39, "BEEF-vdW": 2.22, "r²SCAN+rVV10": 2.49, "range": "0.35 eV, 14% of their mean size", "signs": "agree"}, "in_rev-vdW-DF2": {"depth_Å": 2.75, "height_over_the_clean_face's_outermost_atoms_Å": -2.75, "nearest_neighbours_Å": {"Pd": [2.05, 2.27, 2.49]}, "nearest_other_guest_Å": 4.78, "bader_charge_e": -0.63, "largest_move_of_a_film_atom_Å": 1.46, "strain_energy_of_the_film_without_its_guests_on_the_structures_mesh_eV": 2.42, "wavenumbers_cm-1": "143 157 381", "it_and_its_neighbours_Å": "F 0.00 0.00 -2.75; Pd -0.87 -0.59 -0.99; Pd 1.18 0.62 -4.59; Pd -1.66 0.61 -4.50; F -0.96 0.55 1.90; F 2.91 -1.82 1.63"}}}, "barriers": {"rates": "By transition-state theory for one atom, at kT/h over the highest in free energy of the top and the two states, with no tunnelling or count of equivalent paths. Only that atom vibrates, harmonically and as in rev-vdW-DF2, with modes under 50 cm⁻¹ raised to that. At a top it has the two modes across its own motion.", "°C": [200, 300, 400], "from the face to the deep state": {"route": "PET-MAD's route has 3 saddles, of which DFT tried the highest 2. DFT tried the tops of 3 routes.", "inward": {"barrier_eV": {"rev-vdW-DF2": 3.24, "RPBE": 2.92, "BEEF-vdW": 2.76, "r²SCAN+rVV10": 3.3, "range": "0.54 eV, 18% of their mean size"}, "rev-vdW-DF2_zero_point_change_to_the_top_eV": -0.01, "rev-vdW-DF2_prefactor_at_300_°C_per_s": "2.4e+12", "log10_rate_constant_per_s": {"rev-vdW-DF2": [-22.0, -16.0, -11.7], "RPBE": [-18.6, -13.2, -9.4], "BEEF-vdW": [-16.9, -11.8, -8.2], "r²SCAN+rVV10": [-22.6, -16.5, -12.2], "range": [5.7, 4.7, 4.0]}}, "outward": {"barrier_eV": {"rev-vdW-DF2": 0.67, "RPBE": 0.53, "BEEF-vdW": 0.54, "r²SCAN+rVV10": 0.81, "range": "0.28 eV, 44% of their mean size"}, "rev-vdW-DF2_zero_point_change_to_the_top_eV": -0.03, "rev-vdW-DF2_prefactor_at_300_°C_per_s": "8.8e+12", "log10_rate_constant_per_s": {"rev-vdW-DF2": [6.1, 7.3, 8.2], "RPBE": [7.5, 8.5, 9.2], "BEEF-vdW": [7.4, 8.4, 9.1], "r²SCAN+rVV10": [4.6, 6.1, 7.1], "range": [2.9, 2.4, 2.1]}}, "top_in_rev-vdW-DF2": {"depth_Å": 2.35, "height_over_the_clean_face's_outermost_atoms_Å": -2.06, "nearest_neighbours_Å": {"Pd": [2.28, 2.57, 2.62, 2.63, 2.71]}, "nearest_other_guest_Å": 4.31, "bader_charge_e": -0.64, "largest_move_of_a_film_atom_Å": 2.66, "strain_energy_of_the_film_without_its_guests_on_the_structures_mesh_eV": 2.55, "wavenumbers_cm-1": "124 147", "it_and_its_neighbours_Å": "F 0.00 0.00 -2.06; Pd -1.08 -0.67 -0.17; Pd -1.19 -2.26 -2.33; Pd 0.31 1.78 -0.16; Pd -2.61 0.16 -2.31; Pd 1.57 -2.20 -2.23; F 0.92 -0.26 2.15; F -2.37 -1.48 1.51"}, "minima_on_its_two_sides_in_rev-vdW-DF2": {"outer": {"is": "with one of the film's atoms moved by over 1.5 Å", "depth_Å": 1.7, "eV_against_the_top_on_the_structures_mesh": -0.11}, "inner": {"is": "with one of the film's atoms moved by over 1.5 Å", "depth_Å": 2.75, "eV_against_the_top_on_the_structures_mesh": -0.24}}}}, "notes_on_the_results": {"doubts": ["The deep state has one of the film's atoms 1.5 Å off its site, so its energy includes that rearrangement."]}, "run_times": ["rev-vdW-DF2 single points on a crystal at several volumes in VASP (1 atoms): 374 s on 16 vCPUs (AMD EPYC).", "RPBE single points on a crystal at several volumes in VASP (1 atoms): 25 s on 16 vCPUs (AMD EPYC).", "BEEF-vdW single points on a crystal at several volumes in VASP (1 atoms): 225 s on 16 vCPUs (Intel Xeon).", "r²SCAN+rVV10 single points on a crystal at several volumes in VASP (1 atoms): 84 s on 16 vCPUs (AMD EPYC).", "a search with the learned potential PET-MAD, 8 runs (54 to 57 atoms): 11 to 7,805 s each on 16 vCPUs (AMD EPYC, Intel Xeon).", "rev-vdW-DF2 relaxation of a slab in VASP, with the learned potential PET-MAD choosing the steps, 18 runs (54 to 57 atoms): 485 to 6,360 s each on 16 vCPUs (AMD EPYC, Intel Xeon).", "rev-vdW-DF2 single point on a slab in VASP, with Bader's charges by critic2, 6 runs (54 to 57 atoms): 716 to 1,028 s each on 16 vCPUs (AMD EPYC, Intel Xeon).", "RPBE, BEEF-vdW and r²SCAN+rVV10 single points on a slab in VASP, 4 runs (54 to 57 atoms): 1,892 to 5,211 s each on 16 vCPUs (AMD EPYC, Intel Xeon).", "rev-vdW-DF2 test for spin in VASP (54 atoms): 1,573 s on 16 vCPUs (AMD EPYC).", "rev-vdW-DF2 test for spin, force constants of a guest, and single point without it in VASP, 3 runs (57 atoms): 3,374 to 4,218 s each on 16 vCPUs (AMD EPYC, Intel Xeon).", "rev-vdW-DF2 search for a saddle in VASP, with the learned potential PET-MAD choosing the steps, 4 runs (57 atoms): 2,184 to 3,316 s each on 16 vCPUs (AMD EPYC, Intel Xeon).", "rev-vdW-DF2 band between two minima in VASP, with the learned potential PET-MAD choosing the steps, 2 runs (57 atoms): 18,709 to 20,668 s each on 32 vCPUs (Intel Xeon).", "rev-vdW-DF2 relaxations from a saddle's two sides in VASP, with the learned potential PET-MAD choosing the steps (57 atoms): 5,704 s on 16 vCPUs (AMD EPYC).", "rev-vdW-DF2 relaxation of a molecule, and its single points in four functionals, in VASP, 2 runs (2 atoms): 132 to 278 s each on 16 vCPUs (AMD EPYC, Intel Xeon)."]}